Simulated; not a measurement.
{"subject": "Segregation of Al in place of W to the coincidence interface of tetragonal WSi2(110) with Ta-terminated WC-type TaN(0001)", "series": ["Guests in place of W at the coincidence interface of tetragonal WSi2(110) with Ta-terminated WC-type TaN(0001), in which the guest changes", "Al in place of W at the interfaces of WSi2 (C11b), in which the other material or the faces that meet changes"], "method": "Plane-wave PAW r²SCAN, at a cutoff of 510 eV, with no spin–orbit coupling, zero-point energy or entropy. The periodic cell has 135 sites and one guest for every 0.71 nm² of the interface, 9.0 Å from its images. Its size is fixed, and its second interface, whose atoms are held, is 13.7 Å away across the WSi2. The learned potential PET-MAD proposed forms at the interface from 45 starts. r²SCAN relaxed 7 of those forms, mostly the likeliest to be lowest. The perfect crystal, in a cell of 81 sites, was searched likewise. Throughout, the perfect crystal included, the guest replaces one W atom. It may prefer another sort of site, which isn't compared here. A guest beside a vacancy wasn't tried, and a large one may lie lower there. Nor was it tried on the sites of the TaN or inside that, where it may lie lower. Relaxations ran to 0.015 eV/Å, looser than the program's default, on 6 k-points with a Gaussian smearing of 0.25 eV. Each energy is a single point on 34 k-points, at a smearing of 0.15 eV, with a search for lower electronic states, extrapolated to no smearing. In those the program solves a few k-points and interpolates to the rest, which isn't its default, and the search's trials take a coarser mesh. The other cells' meshes are about as dense. The other methods are such single points on r²SCAN's lowest structures, scaled to their own volume of WSi2: PBEsol (480 eV, lengths × 0.9988) and RPBE (480 eV, lengths × 1.011). Neighbours are an element's atoms up to 1.25 times as far as its nearest. A segregation energy is a form's energy less that of the guest's lowest form in the perfect crystal, so a negative one means that the interface binds it. The perfect crystal's lowest form was also relaxed in r²SCAN in a cell of 432 sites. That changes its lowest energy by -0.24 eV in r²SCAN, -0.17 eV in PBEsol and -0.18 eV in RPBE, and the segregation energies count from there. Whether the guest would dissolve or precipitate isn't tested.", "known_errors": "In our tests on 6 cases at interfaces, twice the area moved the lowest segregation energy by 0.04 eV on average (8% of the mean size, and at most 0.11 eV), and the change in the work of separation by 0.07 eV on average (8% of the mean size, and at most 0.18 eV). Harder searches on other potentials found a form over 0.05 eV lower, in the bulk or at the interface, in none of 20 random cases, and on the faces in 4 of 20. None of those tests had a compound wire or SiO2. In MoSi2 and WSi2 a defect's energy can converge slowly with the cell's size. So a weak binding's sign may differ at a lower coverage. ", "lab_check": "Too few measurements could be compared to pass or fail our segregation energies at interfaces. Against the only one, a loosely measured enthalpy at Al's interface with Al₂O₃, r²SCAN bound the guest too weakly, by 57% of the measured size.", "clean_interface": {"method": "r²SCAN", "surface_cells_of_wire_and_partner": [4, 9], "angle_between_their_shortest_lattice_vectors_deg": 0.2, "wire_strain_percent": 0, "partner_principal_strains_percent": [3.1, 2.3], "wire_thickness_A": 13.7, "partner_thickness_A": 11.0, "wire_atoms_in_a_full_layer": 12, "wire_atoms_added_at_the_interface": 0, "wires_outer_layers": [{"atoms": 12, "spacing_from_the_partners_first_layer_A": 2.37}], "pairs_across_the_interface": {"Si-N": {"shortest_A": 3.71}, "Si-Ta": {"shortest_A": 2.53, "within_3.37_A": {"pairs_per_nm2": 26.8, "mean_A": 2.85}}, "W-N": {"shortest_A": 3.86}, "W-Ta": {"shortest_A": 2.58, "within_3.98_A": {"pairs_per_nm2": 24.0, "mean_A": 3.27}}}, "work_of_separation_J_m2": 4.76, "work_of_parting_one_layer_within_the_wire_J_m2": 4.04, "found_by": "learned potentials' searches over translations and the number of the wire's formula units, with the lowest forms relaxed in r²SCAN. The orientation and termination were chosen, and the interface was kept sharp."}, "in_the_perfect_crystal": [{"form": "in place of W", "r²SCAN": {"site_without_the_guest": {"neighbours": "10 Si at a mean 2.61 Å and 4 W at a mean 3.21 Å", "Voronoi_volume_A3": 13.4}, "guest_to_neighbours_A": {"Si": [2.61, 2.61, 2.66, 2.66, 2.66, 2.66, 2.66, 2.66, 2.66, 2.66], "W": [3.21, 3.21, 3.22, 3.22]}, "guest_Voronoi_volume_A3": 13.9, "largest_move_of_the_host_A": 0.06, "guest_Bader_charge_e": 2.17}}], "at_the_interface": [{"form": "in place of W, 1.2 Å from the plane (the roomiest site)", "such_places_per_nm2": 1.41, "r²SCAN": {"site_without_the_guest": {"neighbours": "8 Si at a mean 2.63 Å, 1 Ta at a mean 2.58 Å and 2 W at a mean 3.19 Å", "Voronoi_volume_A3": 14.4}, "guest_off_that_site_A": 0.41, "guest_to_neighbours_A": {"Si": [2.42, 2.42, 2.69, 2.74, 2.77, 2.77, 2.78, 2.78], "Ta": [2.69], "W": [2.93, 2.94]}, "guest_Voronoi_volume_A3": 14.4, "largest_move_of_the_host_A": 0.29, "guest_Bader_charge_e": 1.51, "segregation_energy_eV": -2.12}}, {"form": "in place of W, 1.2 Å from the plane", "such_places_per_nm2": 1.41, "r²SCAN": {"site_without_the_guest": {"neighbours": "8 Si at a mean 2.62 Å, 3 Ta at a mean 3.01 Å and 2 W at a mean 3.21 Å", "Voronoi_volume_A3": 14.3}, "guest_to_neighbours_A": {"Si": [2.54, 2.6, 2.61, 2.67, 2.69, 2.71, 2.77, 2.8], "Ta": [2.76, 2.82, 3.21], "W": [3.18, 3.25]}, "guest_Voronoi_volume_A3": 14.7, "largest_move_of_the_host_A": 0.13, "guest_Bader_charge_e": 1.67, "segregation_energy_eV": -1.22}}, {"form": "in place of W, 1.2 Å from the plane", "such_places_per_nm2": 1.41, "r²SCAN": {"site_without_the_guest": {"neighbours": "8 Si at a mean 2.61 Å, 2 Ta at a mean 2.86 Å and 2 W at a mean 3.21 Å", "Voronoi_volume_A3": 14.3}, "guest_to_neighbours_A": {"Si": [2.57, 2.62, 2.63, 2.65, 2.7, 2.7, 2.74, 2.81], "Ta": [2.71, 2.87, 3.38], "W": [3.15, 3.24]}, "guest_Voronoi_volume_A3": 14.8, "largest_move_of_the_host_A": 0.11, "guest_Bader_charge_e": 1.68, "segregation_energy_eV": -1.02}}, {"form": "in place of W, 1.2 Å from the plane", "such_places_per_nm2": 1.41, "r²SCAN": {"site_without_the_guest": {"neighbours": "8 Si at a mean 2.59 Å, 3 Ta at a mean 3.07 Å and 2 W at a mean 3.19 Å", "Voronoi_volume_A3": 14.2}, "guest_to_neighbours_A": {"Si": [2.53, 2.57, 2.61, 2.62, 2.62, 2.69, 2.71, 2.75], "Ta": [2.72, 2.85, 3.31], "W": [3.18, 3.31]}, "guest_Voronoi_volume_A3": 14.5, "largest_move_of_the_host_A": 0.11, "guest_Bader_charge_e": 1.87, "segregation_energy_eV": -0.77}}, {"form": "in place of W, 3.5 Å from the plane", "such_places_per_nm2": 1.41, "r²SCAN": {"site_without_the_guest": {"neighbours": "10 Si at a mean 2.63 Å and 4 W at a mean 3.22 Å", "Voronoi_volume_A3": 13.7}, "guest_to_neighbours_A": {"Si": [2.62, 2.62, 2.63, 2.64, 2.64, 2.69, 2.69, 2.77, 2.8, 2.82], "W": [3.02, 3.05, 3.32, 3.42]}, "guest_Voronoi_volume_A3": 14.4, "largest_move_of_the_host_A": 0.18, "guest_Bader_charge_e": 2.07, "segregation_energy_eV": -0.63}}, {"form": "in place of W, 3.5 Å from the plane", "such_places_per_nm2": 1.41, "r²SCAN": {"site_without_the_guest": {"neighbours": "10 Si at a mean 2.62 Å and 4 W at a mean 3.18 Å", "Voronoi_volume_A3": 13.5}, "guest_to_neighbours_A": {"Si": [2.63, 2.64, 2.64, 2.65, 2.65, 2.67, 2.68, 2.74, 2.78, 2.79], "W": [2.89, 3.03, 3.3, 3.37]}, "guest_Voronoi_volume_A3": 14.2, "largest_move_of_the_host_A": 0.19, "guest_Bader_charge_e": 2.07, "segregation_energy_eV": -0.57}}, {"form": "in place of W, 3.5 Å from the plane (the tightest site)", "such_places_per_nm2": 1.41, "r²SCAN": {"site_without_the_guest": {"neighbours": "10 Si at a mean 2.60 Å and 4 W at a mean 3.21 Å", "Voronoi_volume_A3": 13.3}, "guest_to_neighbours_A": {"Si": [2.53, 2.57, 2.61, 2.63, 2.63, 2.64, 2.65, 2.68, 2.69, 2.77], "W": [3.13, 3.14, 3.2, 3.23]}, "guest_Voronoi_volume_A3": 13.7, "largest_move_of_the_host_A": 0.11, "guest_Bader_charge_e": 2.16, "segregation_energy_eV": -0.26}}], "lowest_form": {"segregation_energy_eV": {"r²SCAN": -2.12, "PBEsol": -2.05, "RPBE": -1.93}, "agreement": "The methods agree on the sign. In r²SCAN, PBEsol and RPBE the interface binds the guest. They span 0.19 eV, or 9% of the largest."}, "cohesion": {"method": "The cell is parted between its two materials by 13 Å of vacuum, with a dipole correction, and relaxed. The change in the work of separation is the guest's energy on the faces less that in its lowest form at the interface (Rice and Wang's measure), so a positive one strengthens it and a negative one embrittles it. This is ideal brittle parting, with no plasticity, and it matters only as far as the guest gathers there. r²SCAN relaxed 2 of the potential's forms on the faces. The two materials stay joined at the cell's second interface.", "lab_check": "This sort missed its lab check, of the sign of a guest's effect on adhesion. With the guest in the lowest form that counted on either face, r²SCAN (in some cases r²SCAN+rVV10) had the right sign in 12 of 13 cases where it lowers a measured adhesion, and in 6 of 11 where it raises one (3 of 11 before we found values on oxides' faces unsound, and stopped counting them). With the guest kept on the wire's face those were 9 of 13 and 9 of 11. Most of the measurements are loose, and a bare face can be far more reactive than a real one.", "doubts": ["Some of these results are doubtful; see the notes after them."], "with_the_guest_on_the_face_of_the_wire": {"form": "in place of W, in the outermost plane of the face of WSi2", "r²SCAN": {"site_without_the_guest": {"neighbours": "8 Si at a mean 2.58 Å and 2 W at a mean 3.15 Å"}, "guest_to_neighbours_A": {"Si": [2.59, 2.59, 2.69, 2.69, 2.73, 2.73, 2.73, 2.73], "W": [3.13, 3.13]}, "largest_move_of_the_host_A": 0.14, "guest_Bader_charge_e": 1.53, "change_in_work_function_eV": 0.11, "segregation_energy_eV": -3.36}, "change_in_work_of_separation_eV_per_guest": {"r²SCAN": -1.24, "PBEsol": -1.23, "RPBE": -1.15}, "at_this_coverage": {"r²SCAN": {"J_m2": -0.28, "percent_of_the_clean_work": -5.9}}, "agreement": "The methods agree on the sign. In r²SCAN, PBEsol and RPBE it lowers the work of separation of the interface. They span 0.09 eV, or 7% of the largest."}, "with_the_guest_on_the_face_of_the_other_material": {"form": "2.0 Å beyond the outermost plane of the face of TaN, with one W site left empty on the other face", "r²SCAN": {"site_without_the_guest": {"neighbours": "8 Si at a mean 2.58 Å and 2 W at a mean 3.15 Å"}, "guest_to_neighbours_A": {"Ta": [2.69, 2.69, 2.69]}, "largest_move_of_the_host_A": 0.09, "guest_Bader_charge_e": -0.21, "change_in_work_function_eV": -0.44, "segregation_energy_eV": -2.93}, "change_in_work_of_separation_eV_per_guest": {"r²SCAN": -0.81, "PBEsol": -0.55, "RPBE": -0.68}, "at_this_coverage": {"r²SCAN": {"J_m2": -0.18, "percent_of_the_clean_work": -3.8}}, "agreement": "The methods agree on the sign. In r²SCAN, PBEsol and RPBE it lowers the work of this parting, which isn't the easiest. They span 0.26 eV, or 32% of the largest."}, "notes_on_the_results": {"doubts": ["In r²SCAN, on the faces, the cell without the guest is magnetic, which may be an artefact.", "The clean WSi2 parts more easily within itself, so this isn't where the joint would break, and its own atoms may also gain by staying on the other face."]}}, "structure": {"about": "The lowest form at the interface, relaxed in r²SCAN, in Å, from the guest outwards. The interface is normal to z.", "cell": [[9.029, 0.0, 0.0], [4.46, 7.851, 0.0], [-0.123, 0.212, 24.719]], "atoms": "Al 0.00 0.00 0.00; Si 1.17 0.69 -2.00; Si -1.15 -0.66 -2.03; Si 2.29 1.29 0.55; Ta 0.01 -0.13 2.69; Si -2.30 -1.38 0.54; Si -2.34 1.37 0.54; Si 0.06 -2.72 0.54; Si -0.07 2.73 0.52; Si 2.33 -1.43 0.52; W 1.13 -1.92 -1.90; W -1.13 1.95 -1.89; Si -1.11 -3.25 -1.90; Si -3.39 0.66 -1.90; Si 3.39 -0.63 -1.91; Si 1.11 3.28 -1.91; Ta 1.43 2.50 2.75; Ta -1.48 2.49 2.76; Ta 2.97 -0.13 2.76; Ta -3.00 -0.10 2.76; Ta 1.54 -2.68 2.76; Ta -1.51 -2.69 2.76; W 0.01 0.05 -4.21; W -3.36 -1.94 -1.95; W 3.37 1.97 -1.96; N 1.48 0.75 4.19; W 2.24 3.89 0.34; N -1.51 0.74 4.18; W -4.52 -0.01 0.34; N 0.00 -1.86 4.19; Si 0.03 -2.57 -4.19; Si 2.27 -1.27 -4.19; Si -2.25 1.36 -4.20; Si -0.02 2.65 -4.20; Si -2.25 -1.27 -4.24; Si 2.27 1.36 -4.24; Si 4.51 2.62 0.11; Si -4.53 -2.64 0.10; N -0.02 3.37 4.19; N -3.01 -1.86 4.18; N 3.03 -1.86 4.19; Ta -0.01 -0.14 5.59; Ta 4.48 2.52 2.64; Ta -4.48 -2.70 2.63; N 2.97 3.37 4.16; W -2.22 -3.88 -4.19; W 2.29 -3.88 -4.20; N 4.50 0.75 4.15; W 4.52 0.04 -4.20; Ta 1.48 2.48 5.59; Ta -1.54 2.48 5.58; Ta 3.00 -0.13 5.60; Ta -3.02 -0.13 5.59; Ta 1.51 -2.76 5.59; Ta -1.50 -2.76 5.60; Si -1.10 -0.57 -6.50; Si 1.12 0.72 -6.49; Si -4.48 -2.57 -4.21; Si 4.49 2.65 -4.20; Si -5.64 -3.27 -1.98; W 1.16 -1.90 -6.45; Si 5.64 3.30 -1.97; W -1.13 2.04 -6.47; N -1.52 0.71 7.02; N 1.48 0.72 7.03; N -0.01 -1.90 7.03; Si -1.11 -3.21 -6.47; Si -3.38 0.73 -6.47; Si 3.42 -0.57 -6.47; Si 1.12 3.35 -6.47; W -3.37 -1.89 -6.48; Ta 4.48 2.48 5.56; W 3.39 2.04 -6.48; Ta -4.51 -2.75 5.58; N -0.04 3.34 7.02; W 6.73 3.91 0.29; N 3.01 -1.90 7.02; N -3.02 -1.90 7.03; N 5.99 3.37 4.15; N 2.97 3.34 7.02; N 4.49 0.72 7.02; Ta -0.02 -0.17 8.47; W 0.02 0.09 -8.73; Ta -1.55 2.45 8.42; Ta 1.46 2.45 8.47; Ta -3.03 -0.17 8.45; Ta 2.99 -0.17 8.47; Ta 1.50 -2.78 8.44; Ta -1.51 -2.79 8.48; Si 0.06 -2.51 -8.70; Si 2.26 -1.22 -8.70; Si -2.24 -1.20 -8.76; Si 2.27 1.42 -8.77; Si -5.62 -3.21 -6.49; Si 0.00 2.71 -8.77; Si -2.23 1.41 -8.80; Si 5.65 3.34 -6.49; W -2.22 -3.82 -8.73; N 5.97 3.34 7.00; W 2.31 -3.83 -8.75; Ta 4.47 2.45 8.42; W 4.54 0.12 -8.74; Ta -4.51 -2.79 8.46; N -1.53 0.69 9.86; N 1.49 0.69 9.88; N -0.01 -1.93 9.90; Si -4.49 -2.52 -8.77; Si 4.52 2.72 -8.78; N -0.06 3.28 9.86; N 3.02 -1.94 9.87; N -3.03 -1.93 9.91; N 2.95 3.29 9.89; N 4.49 0.67 9.86; Si -1.13 -0.58 -11.08; Si 1.20 0.70 -11.10; W 1.12 -1.84 -10.98; W -1.00 2.04 -10.99; Si -1.05 -3.15 -10.81; Si 3.38 -0.55 -10.80; Ta 0.01 -0.11 11.33; Ta -1.67 2.50 11.21; W -3.40 -1.81 -11.00; Ta 1.41 2.35 11.36; Si -3.41 0.85 -11.14; Si 1.16 3.49 -11.10; Ta -2.99 -0.22 11.31; W 3.38 2.12 -11.01; Ta 1.53 -2.78 11.27; Ta 3.04 -0.18 11.40; Ta -1.50 -2.84 11.41; N 5.92 3.33 9.79; Ta 4.46 2.40 11.25; Ta -4.51 -2.86 11.32; Si -5.69 -3.11 -11.12; Si 5.69 3.37 -11.25"}, "run_times": ["relaxations with the learned potential PET-MAD, which propose the guest's sites, 3 runs (81 to 135 atoms): 50 to 287 s each on 16 vCPUs (AMD EPYC, Intel Xeon).", "r²SCAN relaxation, 14 runs (81 to 135 atoms): 34 to 1,936 s each on 8 vCPUs (AMD EPYC, AMD EPYC 9755, Intel Xeon).", "r²SCAN single point, with a search for lower electronic states, in the DFT code, 4 runs (81 atoms): 164 to 579 s each on 8 vCPUs (AMD EPYC, Intel Xeon).", "PBEsol stresses of the perfect crystal, for its lattice, in the DFT code (3 atoms): 22 s on 16 vCPUs (AMD EPYC).", "PBEsol single point, with a search for lower electronic states, in the DFT code, 4 runs (81 atoms): 87 to 263 s each on 8 vCPUs (AMD EPYC, Intel Xeon).", "RPBE stresses of the perfect crystal, for its lattice, in the DFT code (3 atoms): 25 s on 16 vCPUs (AMD EPYC).", "RPBE single point, with a search for lower electronic states, in the DFT code, 4 runs (81 atoms): 98 to 252 s each on 8 vCPUs (AMD EPYC).", "r²SCAN single point, with a search for lower electronic states, in the DFT code, 8 runs (135 atoms): 530 to 1,881 s each on 16 vCPUs (AMD EPYC, AMD EPYC 9755, Intel Xeon).", "PBEsol single point, with a search for lower electronic states, in the DFT code, 5 runs (135 to 432 atoms): 26 to 74 s each on one H100.", "PBEsol single point, with a search for lower electronic states, in the DFT code, 2 runs (135 atoms): 25 to 65 s each on one H200.", "RPBE single point, with a search for lower electronic states, in the DFT code, 5 runs (135 to 432 atoms): 24 to 76 s each on one H100.", "RPBE single point, with a search for lower electronic states, in the DFT code, 2 runs (135 atoms): 36 to 62 s each on one H200.", "r²SCAN relaxation, in which at least one calculation stopped for want of memory, 2 runs: 627 to 1,069 s each on 8 vCPUs (AMD EPYC, Intel Xeon).", "r²SCAN relaxation (135 atoms): 15 s on one H200.", "r²SCAN relaxation (135 atoms): 261 s on 16 vCPUs (Intel Xeon).", "r²SCAN single point, with a search for lower electronic states, in the DFT code (135 atoms): 140 s on one H200.", "r²SCAN single point, with a search for lower electronic states, in the DFT code, 4 runs (135 to 432 atoms): 51 to 185 s each on one H100.", "r²SCAN relaxation (432 atoms): 15 s on one H100."]}